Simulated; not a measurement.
{"formula": "AgP3O8", "space_group": "C2/m", "property": "infrared spectrum", "method": {"name": "r²SCAN, from the harmonic vibrations at Γ and the Born charges", "program": "dft", "known_error": "In our tests of r²SCAN on 200 measured infrared and Raman lines of 41 crystals, half of the frequencies were within 1.6% and nine in ten within 7%, soft ones worst, but no intensity was compared with a measurement."}, "notes": ["By symmetry, the optical modes are 9Ag + 6Bg, seen in Raman spectra alone; and 7Au + 11Bu, seen in infrared spectra alone.", "Only a few kinds of bond are examined in naming a mode's motion, so it may also stretch others.", "The lines are at their harmonic, transverse frequencies, and a negative one is imaginary. Stability away from Γ wasn't calculated. Intensities are areas, averaged over directions and for a mole of the formula as it's written. A relative one has the largest as 100, and is null where symmetry forbids the line. Brackets give the direction of the field that is absorbed. Only the main shares of the kinetic energy are given.", "The remaining notes are on the crystal's structure and ground state.", "r²SCAN puts Cu's and Ag's filled d levels too high, so such a compound's gap is typically 0.8 to 1.5 eV too narrow, and can close."], "caution": "Some of these results are doubtful; see the notes after them.", "values": {"infrared_active_lines": 18, "strongest_line_cm-1": 948, "its_intensity_km_per_mol": 1839, "total_intensity_km_per_mol": 10552, "highest_polar_longitudinal_frequency_cm-1": 1310, "lines": [{"frequency_cm-1": -31, "symmetry": "Bg", "relative_intensity": null, "raman_active": true, "kinetic_energy": "O 99%"}, {"frequency_cm-1": 30, "symmetry": "Au (∥ b)", "relative_intensity": 0, "raman_active": false, "kinetic_energy": "Ag 67%, O 20%"}, {"frequency_cm-1": 63, "symmetry": "Bu (⊥ b)", "relative_intensity": 2, "raman_active": false, "kinetic_energy": "Ag 67%, O 20%"}, {"frequency_cm-1": 153, "symmetry": "Bu (⊥ b)", "relative_intensity": 2, "raman_active": false, "kinetic_energy": "Ag 56%, O 29%"}, {"frequency_cm-1": 207, "symmetry": "Bg", "relative_intensity": null, "raman_active": true, "kinetic_energy": "O 81%, P 19%"}, {"frequency_cm-1": 210, "symmetry": "Ag", "relative_intensity": null, "raman_active": true, "kinetic_energy": "O 80%, P 20%"}, {"frequency_cm-1": 217, "symmetry": "Au (∥ b)", "relative_intensity": 3, "raman_active": false, "kinetic_energy": "O 96%"}, {"frequency_cm-1": 271, "symmetry": "Ag", "relative_intensity": null, "raman_active": true, "kinetic_energy": "O 77%, P 23%"}, {"frequency_cm-1": 304, "symmetry": "Bu (⊥ b)", "relative_intensity": 5, "raman_active": false, "kinetic_energy": "O 85%"}, {"frequency_cm-1": 315, "symmetry": "Bg", "relative_intensity": null, "raman_active": true, "kinetic_energy": "O 94%"}, {"frequency_cm-1": 317, "symmetry": "Au (∥ b)", "relative_intensity": 1, "raman_active": false, "kinetic_energy": "O 98%"}, {"frequency_cm-1": 436, "symmetry": "Au (∥ b)", "relative_intensity": 89, "raman_active": false, "kinetic_energy": "O 56%, P 44%"}, {"frequency_cm-1": 444, "symmetry": "Bu (⊥ b)", "relative_intensity": 6, "raman_active": false, "kinetic_energy": "O 93%"}, {"frequency_cm-1": 446, "symmetry": "Ag", "relative_intensity": null, "raman_active": true, "kinetic_energy": "O 71%, P 29%"}, {"frequency_cm-1": 486, "symmetry": "Bu (⊥ b)", "relative_intensity": 60, "raman_active": false, "kinetic_energy": "P 68%, O 31%"}, {"frequency_cm-1": 519, "symmetry": "Au (∥ b)", "relative_intensity": 6, "raman_active": false, "kinetic_energy": "O 92%"}, {"frequency_cm-1": 520, "symmetry": "Ag", "relative_intensity": null, "raman_active": true, "kinetic_energy": "O 99%"}, {"frequency_cm-1": 531, "symmetry": "Bg", "relative_intensity": null, "raman_active": true, "kinetic_energy": "O 79%, P 21%"}, {"frequency_cm-1": 549, "symmetry": "Ag", "relative_intensity": null, "raman_active": true, "kinetic_energy": "O 60%, P 40%"}, {"frequency_cm-1": 549, "symmetry": "Bu (⊥ b)", "relative_intensity": 19, "raman_active": false, "kinetic_energy": "O 68%, P 32%"}, {"frequency_cm-1": 589, "symmetry": "Bg", "relative_intensity": null, "raman_active": true, "kinetic_energy": "O 79%, P 21%"}, {"frequency_cm-1": 655, "symmetry": "Au (∥ b)", "relative_intensity": 15, "raman_active": false, "kinetic_energy": "P 64%, O 36%", "motion": "stretches P–O"}, {"frequency_cm-1": 663, "symmetry": "Bu (⊥ b)", "relative_intensity": 33, "raman_active": false, "kinetic_energy": "P 81%, O 19%", "motion": "stretches P–O"}, {"frequency_cm-1": 682, "symmetry": "Ag", "relative_intensity": null, "raman_active": true, "kinetic_energy": "O 85%, P 15%"}, {"frequency_cm-1": 740, "symmetry": "Bu (⊥ b)", "relative_intensity": 32, "raman_active": false, "kinetic_energy": "P 54%, O 46%", "motion": "stretches P–O"}, {"frequency_cm-1": 888, "symmetry": "Bg", "relative_intensity": null, "raman_active": true, "kinetic_energy": "O 68%, P 32%", "motion": "stretches P–O"}, {"frequency_cm-1": 939, "symmetry": "Ag", "relative_intensity": null, "raman_active": true, "kinetic_energy": "O 71%, P 29%", "motion": "stretches P–O"}, {"frequency_cm-1": 948, "symmetry": "Au (∥ b)", "relative_intensity": 100, "raman_active": false, "kinetic_energy": "O 63%, P 37%", "motion": "stretches P–O"}, {"frequency_cm-1": 1006, "symmetry": "Bu (⊥ b)", "relative_intensity": 76, "raman_active": false, "kinetic_energy": "O 79%, P 21%", "motion": "stretches P–O"}, {"frequency_cm-1": 1081, "symmetry": "Bu (⊥ b)", "relative_intensity": 50, "raman_active": false, "kinetic_energy": "O 91%", "motion": "stretches P–O"}, {"frequency_cm-1": 1089, "symmetry": "Ag", "relative_intensity": null, "raman_active": true, "kinetic_energy": "O 100%", "motion": "stretches P–O"}, {"frequency_cm-1": 1226, "symmetry": "Bu (⊥ b)", "relative_intensity": 75, "raman_active": false, "kinetic_energy": "O 61%, P 39%", "motion": "stretches P–O"}, {"frequency_cm-1": 1296, "symmetry": "Ag", "relative_intensity": null, "raman_active": true, "kinetic_energy": "O 58%, P 42%", "motion": "stretches P–O"}]}, "structure": {"cell": {"a": 7.595, "b": 4.857, "c": 7.734, "beta": 86.93}, "sites": [["Ag", "2a", 0, 0, 0], ["P", "2c", 0, 0, 0.5], ["P", "4i", 0.3412, 0, 0.689], ["O", "4i", 0.2129, 0, 0.5398], ["O", "4i", 0.2663, 0, 0.8689], ["O", "8j", 0.0369, 0.2436, 0.3437]], "relaxed_in": "r²SCAN", "starting_structure": "a calculated one from the Open Quantum Materials Database"}, "ground_state": {"method": "r²SCAN", "program": "dft", "energy_above_hull_meV_per_atom": 42, "magnetic_order": "none"}, "notes_on_the_results": {"notes": ["The second strongest line, at 436 cm⁻¹, is 89% as strong as the strongest, so a small error could make them change places.", "The Born charges, as means over directions and each element's atoms, are 1.31 for Ag, 4.16 for P and −1.72 for O. A line's dipole needn't follow from the mean Born charges, since their principal values run from 0.93 to 1.72 for Ag, from 3.52 to 5.43 for P and from −3.20 to −1.04 for O.", "The lowest vibration at Γ, at 31i cm⁻¹, is too near zero to tell whether the crystal would distort."]}, "run_times": {"this_property": ["r²SCAN DFPT Γ-point phonons, permittivity and Born charges with their ground state (12 atoms, 64 k-points, further k-points of its own for the field's response): 27 s on 16 vCPUs (Intel Xeon)."]}}